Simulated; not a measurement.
{"formula": "FeSe2", "space_group": "Pnnm", "property": "self-trapping of a carrier as a small polaron", "of": {"carrier": "electron"}, "method": {"name": "r²SCAN supercell at one k-point, searched from several distortions in PBEsol, with the carrier's self-interaction avoided by taking its energy from an orbital of the distorted, neutral cell and its forces from a run with a twentieth of it", "program": "VASP 6.6.1, with our DFT code for the permittivities", "known_error": "In 34 cases in oxides and halides, of which only three were free holes, it agreed with measurement on whether a carrier traps itself."}, "notes": ["A starting distortion around a single atom was calculated for Fe, and for no other element. The ions of Fe are kept low-spin, and the method hasn't been tested on them."], "structure": {"cell": {"a": 4.783, "b": 5.759, "c": 3.583}, "sites": [["Fe", "2a", 0, 0, 0], ["Se", "4g", 0.2133, 0.3697, 0]], "relaxed_in": "r²SCAN", "starting_structure": "a measured one from the Crystallography Open Database"}, "values": {"trapping_energy_eV": 0.0}, "ground_state": {"method": "r²SCAN", "program": "our DFT code", "energy_above_hull_meV_per_atom": 21, "magnetic_order": "none"}, "notes_on_the_results": {"notes": ["The supercell has 48 atoms, and its images lie 9.6 Å apart. In that cell, at one mean-value k-point, away from Γ, VASP relaxed two starting distortions with PBEsol, in which none bound the electron, and then the likeliest of them with r²SCAN. In r²SCAN, at that k-point, the undistorted cell's lowest empty orbital is 83% on Fe and 17% on Se, counting only what lies within spheres about the atoms, which would miss much of it if it is s-like.", "No self-trapped electron was found. From the likeliest starting structure it spread too far to count as localised in both functionals, even when the forces that it exerts on the atoms were artificially increased. So the trapping energy is given as 0. A large polaron, wider than the cell, isn't ruled out.", "The remaining notes are on the crystal's structure and ground state.", "At its size, the gap in r²SCAN is typically 20 to 40% too narrow, by our tests, and can be under half the real one."]}, "run_times": {"this_property": ["Our DFT code, r²SCAN single point (6 atoms, 90 k-points): 5 s on 4 vCPUs (AMD EPYC).", "Our DFT code, r²SCAN DFPT Γ-point phonons, permittivity and Born charges with their ground state (6 atoms, 240 k-points, further k-points of its own for the field's response): 24 s on 16 vCPUs (AMD EPYC)."]}}